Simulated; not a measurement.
{"material": "ZrGe on AlGaN₂(000-1)", "family": "contacts to nitride semiconductors", "design": {"semiconductor": "AlGaN2", "face": "(000-1)", "contact": "ZrGe"}, "name": "ZrGe on AlGaN₂(000-1)", "semiconductor": "AlGaN2", "semiconductor_face": "(000-1)", "contact": "ZrGe", "contact_structure": "FeB type", "contact_space_group": "Pnma", "spin": "none, so any magnetic order is left out", "terminating_element": null, "segregated_element": null, "method": "Periodic cells of alternating semiconductor and contact, each with two interfaces and its own orientation of the contact, which takes the strain. The learned potential PET-MAD chose each cell's endings and arrangement. Our DFT code then relaxed all but the semiconductor's middle in r²SCAN (PAW, 480 eV). A barrier joins r²SCAN's Fermi level to the bulk's HSE06 band edges through the electrostatic potential in that middle, with spin–orbit coupling in the valence edge. It is the named face's, and the interface energy is the mean of that face's and the opposite one's. The interface energy is against the bulk semiconductor and the strained contact, whose strain energy is the learned potential's, at the chemical potentials given, which are in the middle of any range that is left free, and against the pure element for any added atoms. That with no reservoir has each cell at the potentials that favour it least, of those that the two crystals allow with the difference between the two mixed elements held as given. A relaxation has settled once its forces are under 0.12 eV/Å and the next step promises under 0.03 eV, or once they are under 0.35 eV/Å and two steps have gained under 0.03 eV.", "check_against_measurements": {"summary": "This method failed its comparison with measurements on such contacts. Against published electron barriers of 13 contacts on GaN and AlN, it was 1.16 eV off (root mean square), though studies of n-type and p-type layers differ by more than that among themselves. Within one study, the difference between two contacts was 1.00 eV off, which is worse than the 0.42 eV of predicting none. AlGaN₂, BN, most compounds and interface energies are unchecked. That comparison came before the search was made to favour stoichiometric faces, and a rerun of most of its cases was still worse than predicting none. The calculated gaps of GaN and AlN are 3.15 and 5.61 eV, against a measured 3.43 (Liu et al., MRS Proceedings) and 6.02 (Physical Review B 82, 075208, 2010). So these values are this method's, and aren't known to be a real contact's.", "properties": {}}, "notes": ["with one cell, the barrier is that of the arrangement found, and another search could give a different one", "across this face the ordered alloy is a stack of pure planes, and each face is tried with only three of its four endings, so which parent compound's layer the contact meets, and a surplus of up to a plane, needn't be a preference", "on this polar face the barrier is rough, as the potential's slope in the semiconductor's middle is followed in a straight line to the face", "every interface is clean and at 0 K; the search lets the outer 3 to 4 Å of each crystal mix, which for a reactive metal can take up most or all of the contact, as that may be only 11 Å thick", "the search is short and can miss the lowest arrangement, and the barriers have no image lowering or band bending", "the k-mesh is shifted to leave out the zone's centre, so states at a band's very edge aren't sampled; a negative barrier means that the Fermi level lies in the band, and its size is rough", "VASP supplied the band edges' small steps from the k-mesh to the true extrema, and the spin–orbit shift", "the two mixed elements' chemical potentials differ as the energies of formation of AlN and GaN do, or as nearly as the contact allows", "in choosing the cells, any more or less N than a stoichiometric face has was priced at whichever end of the semiconductor's range of chemical potentials favours it least", "AlGaN₂ is an ordered crystal, which stands for the alloy with equal parts", "the search could add or remove outer atoms, so the element that meets the contact needn't be the one that usually ends this face"], "electron_barrier_eV": 1.48, "hole_barrier_eV": 2.7, "hse06_band_gap_eV": 4.18, "interface_energy_J_per_m2": 1.68, "interface_energy_with_no_reservoir_J_per_m2": 2.26, "values_are": "means over the cells", "cells_without_a_result": 0, "barrier_standard_error_eV": 0.27, "barrier_standard_error_is": "from the 0.27 eV by which such a contact's cells usually scatter", "chemical_potentials_against_the_elements_eV": {"Al": -2.6, "Ga": -0.65, "N": -0.65, "Zr": -0.88, "Ge": -0.88}, "cells": [{"contact_face": "(001)", "contact_strains_percent": [6.4, 1.4], "area_angstrom2": 60.0, "formula": "Al27Ga28Ge19N59Zr21", "electron_barrier_eV": 1.48, "hole_barrier_eV": 2.7, "interface_energy_J_per_m2": 1.68, "rough_electron_barrier_at_the_opposite_face_eV": 1.29, "depth_of_the_deepest_atom_whose_bonding_differs_from_the_bulks_angstrom": 5.2, "k_mesh": [4, 4, 1], "largest_force_eV_per_angstrom": 0.057, "relaxation_settled": true, "thickest_mixed_layer_angstrom": 1.0, "contact_atoms": 40, "contact_atoms_over_3.6_angstrom_from_the_semiconductors": 21, "structure_from_the_learned_potential": {"lattice_angstrom": [[6.291, 5.448, 0.0], [-7.864, 2.724, 0.0], [1.648, -1.062, 34.641]], "species": ["Ge", "Ge", "Zr", "Zr", "Ge", "Zr", "Zr", "Ge", "N", "Ge", "Zr", "Zr", "N", "N", "Ga", "N", "N", "Ga", "Ga", "Ga", "N", "N", "N", "Ga", "Ga", "N", "N", "Ga", "Al", "Al", "Al", "Al", "Al", "Al", "Al", "N", "N", "N", "N", "N", "N", "N", "Ga", "Ga", "Ga", "Ga", "Ga", "Ga", "Ga", "N", "N", "N", "N", "N", "N", "N", "Al", "Al", "Al", "Al", "Al", "Al", "Al", "N", "N", "N", "N", "N", "N", "N", "Ga", "Ga", "Ga", "Ga", "Ga", "Ga", "Ga", "N", "N", "N", "N", "N", "N", "N", "Al", "Al", "Al", "Al", "Al", "Al", "Al", "N", "N", "N", "N", "N", "N", "N", "Ga", "Ga", "Ga", "Ga", "Ga", "Ga", "Ga", "N", "N", "N", "N", "N", "N", "N", "Al", "Al", "Al", "Al", "Al", "Al", "Zr", "N", "N", "N", "N", "N", "N", "N", "Zr", "Ge", "Ge", "Zr", "Zr", "Ge", "Ge", "Zr", "Zr", "Zr", "Ge", "Ge", "Ge", "Ge", "Zr", "Zr", "Zr", "Zr", "Ge", "Ge", "Ge", "Ge", "Zr", "Zr", "Zr", "Zr", "Ge", "Ge"], "cartesian_positions_angstrom": [[2.584, 5.819, -13.272], [-0.629, 3.106, -13.282], [-0.894, 0.264, -13.117], [2.268, 3.012, -13.106], [-2.598, 2.304, -11.747], [-2.531, 5.149, -11.745], [-5.428, 2.329, -11.274], [0.332, 4.895, -11.288], [3.382, 2.88, -11.39], [5.968, 4.809, -10.311], [3.129, 4.875, -10.624], [-0.132, 2.249, -10.478], [1.513, 6.243, -10.031], [1.238, 0.69, -9.886], [1.548, 6.283, -8.059], [-1.41, 2.548, -8.843], [3.162, 5.451, -7.354], [-6.26, 3.561, -7.946], [-2.849, 3.429, -7.596], [-1.528, 0.677, -8.167], [-3.157, 5.355, -7.341], [-4.643, 2.659, -7.349], [1.526, 2.651, -7.268], [3.082, 3.535, -8.121], [-1.604, 6.305, -7.973], [-0.022, 5.396, -7.328], [0.009, -0.04, -7.25], [-0.221, 3.461, -7.505], [-4.722, 2.697, -5.401], [-3.152, 5.452, -5.406], [-1.587, 2.754, -5.312], [0.002, 5.466, -5.388], [-0.01, 0.0, -5.371], [1.602, 2.7, -5.363], [3.156, 5.453, -5.43], [-6.285, 3.61, -4.821], [3.155, 3.642, -4.84], [-3.181, 3.641, -4.802], [-1.578, 6.349, -4.826], [-1.579, 0.919, -4.822], [0.026, 3.642, -4.812], [1.58, 6.345, -4.838], [-6.291, 3.632, -2.846], [3.145, 3.632, -2.846], [-3.145, 3.632, -2.846], [-1.573, 6.356, -2.846], [-1.573, 0.908, -2.846], [0.0, 3.632, -2.846], [1.573, 6.356, -2.846], [-4.718, 2.724, -2.178], [-3.145, 5.448, -2.178], [-1.573, 2.724, -2.178], [0.0, 5.448, -2.178], [0.0, 0.0, -2.178], [1.573, 2.724, -2.178], [3.145, 5.448, -2.178], [-4.718, 2.724, -0.286], [-3.145, 5.448, -0.286], [-1.573, 2.724, -0.286], [0.0, 5.448, -0.286], [0.0, 0.0, -0.286], [1.573, 2.724, -0.286], [3.145, 5.448, -0.286], [-6.291, 3.632, 0.286], [3.145, 3.632, 0.286], [-3.145, 3.632, 0.286], [-1.573, 6.356, 0.286], [-1.573, 0.908, 0.286], [0.0, 3.632, 0.286], [1.573, 6.356, 0.286], [-6.291, 3.632, 2.252], [3.145, 3.632, 2.252], [-3.145, 3.632, 2.252], [-1.573, 6.356, 2.252], [-1.573, 0.908, 2.252], [0.0, 3.632, 2.252], [1.573, 6.356, 2.252], [-4.718, 2.724, 2.919], [-3.145, 5.448, 2.919], [-1.573, 2.724, 2.919], [0.0, 5.448, 2.919], [0.0, 0.0, 2.919], [1.573, 2.724, 2.919], [3.145, 5.448, 2.919], [-4.719, 2.728, 4.806], [-3.144, 5.454, 4.802], [-1.568, 2.723, 4.805], [-0.0, 5.452, 4.805], [0.001, -0.005, 4.799], [1.572, 2.725, 4.801], [3.147, 5.443, 4.803], [-6.3, 3.632, 5.403], [3.142, 3.625, 5.401], [-3.144, 3.639, 5.382], [-1.575, 6.359, 5.409], [-1.568, 0.898, 5.387], [0.005, 3.637, 5.388], [1.577, 6.358, 5.387], [-1.557, 0.878, 7.326], [-3.13, 3.662, 7.314], [0.014, 3.649, 7.333], [1.582, 6.356, 7.326], [3.134, 3.605, 7.352], [-6.333, 3.644, 7.348], [-1.576, 6.367, 7.368], [-1.571, 2.708, 7.945], [3.151, 5.436, 8.008], [0.016, 5.47, 8.017], [-4.719, 2.747, 7.989], [-3.153, 5.452, 8.061], [1.555, 2.717, 8.064], [-7.864, 2.719, 8.102], [-1.521, 2.703, 9.781], [3.153, 5.382, 9.86], [0.001, 5.495, 9.895], [-3.086, 5.494, 9.964], [1.467, 2.758, 9.968], [-1.581, 8.117, 10.033], [-4.701, 2.866, 10.076], [-0.068, 3.696, 10.448], [-1.608, 0.91, 10.488], [3.094, 3.59, 10.497], [-1.552, 6.313, 10.582], [1.637, 6.284, 10.554], [-2.876, 3.714, 10.587], [-6.463, 3.744, 10.726], [-1.202, 4.12, 12.256], [-1.131, 1.123, 12.427], [2.666, 3.603, 12.463], [2.434, 6.573, 12.574], [-6.389, 3.838, 13.186], [-3.696, 3.979, 13.355], [-0.111, 6.509, 13.471], [-2.806, 6.772, 13.65], [1.566, 4.567, 14.935], [-1.634, 1.946, 14.988], [-1.318, 4.735, 15.134], [-4.455, 2.048, 15.178], [4.169, 4.774, 16.125], [1.067, 1.982, 15.932], [-0.823, 7.352, 16.214], [-3.99, 4.67, 16.188], [-0.646, 4.006, 17.653], [2.466, 6.714, 17.717], [2.16, 3.887, 17.806], [-0.948, 1.189, 17.704], [-0.161, 6.63, 18.783], [-3.346, 3.896, 18.736], [-3.015, 6.741, 18.846], [-6.188, 3.998, 18.825], [1.609, 4.671, 20.437], [-1.65, 1.91, 20.233], [-1.259, 4.748, 20.324], [-4.429, 2.014, 20.609]]}, "structure_relaxed_in_r2scan": {"lattice_angstrom": [[6.291, 5.448, 0.0], [-7.864, 2.724, 0.0], [1.669, -1.077, 34.603]], "species": ["Ge", "Ge", "Zr", "Zr", "Ge", "Zr", "Zr", "Ge", "N", "Ge", "Zr", "Zr", "N", "N", "Ga", "N", "N", "Ga", "Ga", "Ga", "N", "N", "N", "Ga", "Ga", "N", "N", "Ga", "Al", "Al", "Al", "Al", "Al", "Al", "Al", "N", "N", "N", "N", "N", "N", "N", "Ga", "Ga", "Ga", "Ga", "Ga", "Ga", "Ga", "N", "N", "N", "N", "N", "N", "N", "Al", "Al", "Al", "Al", "Al", "Al", "Al", "N", "N", "N", "N", "N", "N", "N", "Ga", "Ga", "Ga", "Ga", "Ga", "Ga", "Ga", "N", "N", "N", "N", "N", "N", "N", "Al", "Al", "Al", "Al", "Al", "Al", "Al", "N", "N", "N", "N", "N", "N", "N", "Ga", "Ga", "Ga", "Ga", "Ga", "Ga", "Ga", "N", "N", "N", "N", "N", "N", "N", "Al", "Al", "Al", "Al", "Al", "Al", "Zr", "N", "N", "N", "N", "N", "N", "N", "Zr", "Ge", "Ge", "Zr", "Zr", "Ge", "Ge", "Zr", "Zr", "Zr", "Ge", "Ge", "Ge", "Ge", "Zr", "Zr", "Zr", "Zr", "Ge", "Ge", "Ge", "Ge", "Zr", "Zr", "Zr", "Zr", "Ge", "Ge"], "cartesian_positions_angstrom": [[2.534, 5.813, -13.31], [-0.7, 3.105, -13.296], [-0.934, 0.28, -13.132], [2.253, 3.002, -13.078], [-2.662, 2.317, -11.752], [-2.534, 5.12, -11.8], [-5.522, 2.235, -11.288], [0.307, 4.804, -11.331], [3.381, 2.901, -11.378], [5.939, 4.822, -10.34], [3.133, 4.843, -10.634], [-0.228, 2.232, -10.5], [1.543, 6.24, -10.033], [1.206, 0.702, -9.905], [1.552, 6.268, -8.07], [-1.466, 2.524, -8.845], [3.151, 5.47, -7.3], [-6.272, 3.577, -7.978], [-2.873, 3.417, -7.652], [-1.554, 0.638, -8.184], [-3.159, 5.339, -7.347], [-4.656, 2.655, -7.351], [1.51, 2.656, -7.262], [3.073, 3.56, -8.145], [-1.616, 6.313, -7.994], [-0.034, 5.386, -7.337], [0.012, -0.038, -7.251], [-0.234, 3.45, -7.55], [-4.726, 2.699, -5.413], [-3.156, 5.448, -5.425], [-1.577, 2.757, -5.31], [-0.004, 5.463, -5.403], [-0.008, 0.001, -5.382], [1.597, 2.706, -5.375], [3.151, 5.459, -5.42], [-6.284, 3.615, -4.809], [3.156, 3.64, -4.823], [-3.178, 3.639, -4.793], [-1.582, 6.348, -4.819], [-1.572, 0.923, -4.807], [0.028, 3.648, -4.787], [1.57, 6.35, -4.821], [-6.291, 3.632, -2.846], [3.145, 3.632, -2.846], [-3.145, 3.632, -2.846], [-1.573, 6.356, -2.846], [-1.573, 0.908, -2.846], [0.0, 3.632, -2.846], [1.573, 6.356, -2.846], [-4.718, 2.724, -2.178], [-3.145, 5.448, -2.178], [-1.573, 2.724, -2.178], [0.0, 5.448, -2.178], [0.0, 0.0, -2.178], [1.573, 2.724, -2.178], [3.145, 5.448, -2.178], [-4.718, 2.724, -0.286], [-3.145, 5.448, -0.286], [-1.573, 2.724, -0.286], [0.0, 5.448, -0.286], [0.0, 0.0, -0.286], [1.573, 2.724, -0.286], [3.145, 5.448, -0.286], [-6.291, 3.632, 0.286], [3.145, 3.632, 0.286], [-3.145, 3.632, 0.286], [-1.573, 6.356, 0.286], [-1.573, 0.908, 0.286], [0.0, 3.632, 0.286], [1.573, 6.356, 0.286], [-6.291, 3.632, 2.252], [3.145, 3.632, 2.252], [-3.145, 3.632, 2.252], [-1.573, 6.356, 2.252], [-1.573, 0.908, 2.252], [0.0, 3.632, 2.252], [1.573, 6.356, 2.252], [-4.718, 2.724, 2.919], [-3.145, 5.448, 2.919], [-1.573, 2.724, 2.919], [0.0, 5.448, 2.919], [0.0, 0.0, 2.919], [1.573, 2.724, 2.919], [3.145, 5.448, 2.919], [-4.719, 2.729, 4.814], [-3.145, 5.453, 4.814], [-1.571, 2.723, 4.817], [0.0, 5.452, 4.815], [0.001, -0.006, 4.809], [1.571, 2.722, 4.812], [3.146, 5.443, 4.811], [-6.297, 3.63, 5.394], [3.141, 3.628, 5.39], [-3.147, 3.638, 5.38], [-1.573, 6.358, 5.397], [-1.569, 0.897, 5.376], [0.004, 3.637, 5.377], [1.58, 6.361, 5.382], [-1.556, 0.877, 7.332], [-3.143, 3.655, 7.338], [0.013, 3.647, 7.338], [1.586, 6.367, 7.34], [3.132, 3.61, 7.358], [-6.317, 3.634, 7.362], [-1.574, 6.367, 7.374], [-1.571, 2.706, 7.92], [3.151, 5.438, 8.0], [0.02, 5.47, 7.99], [-4.718, 2.74, 8.015], [-3.153, 5.457, 8.031], [1.555, 2.716, 8.031], [-7.863, 2.721, 8.072], [-1.513, 2.7, 9.774], [3.162, 5.37, 9.877], [0.004, 5.48, 9.889], [-3.078, 5.496, 9.956], [1.466, 2.751, 9.955], [-1.586, 8.125, 10.026], [-4.69, 2.85, 10.163], [-0.063, 3.69, 10.404], [-1.609, 0.911, 10.453], [3.096, 3.57, 10.464], [-1.539, 6.329, 10.522], [1.639, 6.25, 10.556], [-2.869, 3.722, 10.523], [-6.467, 3.738, 10.674], [-1.208, 4.105, 12.261], [-1.177, 1.171, 12.406], [2.637, 3.505, 12.46], [2.357, 6.488, 12.62], [-6.434, 3.806, 13.181], [-3.717, 3.994, 13.221], [-0.168, 6.475, 13.475], [-2.832, 6.778, 13.592], [1.458, 4.54, 14.985], [-1.797, 1.894, 14.982], [-1.395, 4.679, 15.11], [-4.579, 1.976, 15.192], [4.09, 4.723, 16.066], [0.934, 1.911, 15.865], [-0.929, 7.302, 16.189], [-4.102, 4.624, 16.12], [-0.706, 3.916, 17.627], [2.436, 6.635, 17.701], [2.145, 3.825, 17.783], [-1.008, 1.114, 17.689], [-0.198, 6.544, 18.724], [-3.404, 3.852, 18.658], [-3.01, 6.684, 18.791], [-6.241, 3.926, 18.751], [1.555, 4.655, 20.398], [-1.715, 1.851, 20.211], [-1.323, 4.721, 20.278], [-4.471, 2.021, 20.548]]}}], "notes_on_the_results": {"notes": ["in cell 1 one or more of the contact's atoms have at least four N neighbours, as in their nitride, which the mixed layer's thickness can miss; the barrier is that of this reacted interface", "the search could add or remove atoms at the chemical potentials given, as if from a reservoir, and the interface energy includes what that gained; had the two crystals been their only source, with pure elements left over or the alloy's proportions shifted, the same cells would give 2.26 J/m², or less if those elements reacted in turn"]}, "run_times": ["structure search with the learned potential PET-MAD (154 atoms): 587 s on 16 vCPUs (Intel Xeon).", "r²SCAN relaxation in our DFT code (154 atoms): 215 s on 16 vCPUs (AMD EPYC).", "r²SCAN single point in our DFT code (154 atoms): 421 s on 16 vCPUs (AMD EPYC)."]}